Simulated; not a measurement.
{"series": "Interstitial Cl at the dislocations of ZnS", "what_changes": "the dislocation", "about": "These values are gathered from the members' own records, and the series may have further members that aren't given here. A pair of members is compared in the methods that have both. The methods disagree on it if two put it in opposite orders, each by more than any stated margin, and it's otherwise too close to tell if one is within that margin. Signs are counted likewise. A percentage is null where the mean size is within the margin. Agreement between methods doesn't show that they're right.", "quantities": [{"quantity": "the binding energy at the best place found, with the Fermi level at mid-gap unless a note says otherwise, in eV (positive for attraction)", "methods_and_checks": ["Plane-wave PAW DFT, on periodic arrays of dislocations 1 to 4 nm apart. r²SCAN relaxed the structures, and the other methods are single points. This kind of calculation missed its small check against measurements. In Si, r²SCAN binds neutral O 44% and neutral B 90% more strongly than measured, and neutral Au 53% more weakly, though measurements average over sites. A weaker check of sites, mostly against images of nitride alloys, passed with 9 of 10: in eight cases in GaN, AlN and diamond (four from one experiment) r²SCAN puts the solute on the observed side of the core, as its size alone would, and in GaN it picks the dislocation that gathers more Al, but not the one that gathers more Mg. Binding energies in other hosts, and the charge levels, are unchecked."], "members": [{"member": "30° Shockley partial (S core)", "note": "Its charge is +1 at the core and +1 in the perfect crystal. Its record lists doubts.", "r²SCAN": 2.64, "HSE06": 2.75, "dielectric-dependent r²SCAN hybrid": 2.71}, {"member": "30° Shockley partial (Zn core)", "note": "Its charge is −1 at the core and +1 in the perfect crystal. Its record lists doubts.", "r²SCAN": 2.79, "HSE06": 2.5, "dielectric-dependent r²SCAN hybrid": 2.72}, {"member": "perfect screw dislocation (shuffle set)", "note": "Its charge is +1 at the core and +1 in the perfect crystal. Its record lists doubts.", "r²SCAN": 2.58, "HSE06": 2.51, "dielectric-dependent r²SCAN hybrid": 2.6}], "agreement": {"margin": 0.03, "all methods": {"on_each_member's_sign": {"agree": 3, "disagree": 0}, "on_each_pair's_order": {"agree": 1, "disagree": 1, "too_close_to_tell": 1}}, "HSE06 against r²SCAN": {"on_each_member's_sign": {"agree": 3, "disagree": 0}, "on_each_pair's_order": {"agree": 1, "disagree": 1, "too_close_to_tell": 1}, "mean_difference": -0.0833, "mean_absolute_difference_as_percent_of_the_mean_size": 5.9, "mean_absolute_difference_in_changes_between_members_as_percent_of_their_mean_size": 190.5}, "dielectric-dependent r²SCAN hybrid against r²SCAN": {"on_each_member's_sign": {"agree": 3, "disagree": 0}, "on_each_pair's_order": {"agree": 2, "disagree": 0, "too_close_to_tell": 1}, "mean_difference": 0.00667, "mean_absolute_difference_as_percent_of_the_mean_size": 2.0, "mean_absolute_difference_in_changes_between_members_as_percent_of_their_mean_size": 66.7}}}]}